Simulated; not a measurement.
{"what": "The least recoil energy that knocks HfCl₂ off a surface, as in sputtering and in the ion step of plasma atomic layer etching", "surface": "chlorinated monoclinic HfO₂(-111), with 2.3 terminal Cl and 6.9 bridging Cl per nm²", "kick": "It's given to the group HfCl₂, led by its Hf, with ligands that it shared with its neighbours, along the outward normal. All its atoms get the same velocity, whereas a real collision usually hits one. Of a recoil of the Hf alone, only 72% would be the motion of the group as a whole, so its threshold could be quite different.", "series": "Other records change the material, its ending, the modifier, its coverage, the kicked atoms or the angle.", "method": "Born–Oppenheimer molecular dynamics in plane-wave PAW DFT, with r²SCAN in VASP, a cutoff of 400 eV and no dipole correction. It has Γ alone, Gaussian smearing of 0.08 eV, whose free energy it follows, and the PAW files Cl, Hf_pv and O.", "search": "The kicked atoms are given one common velocity, and the rest start still, at 0 K. Velocity Verlet moves them on VASP's forces, with no thermostat and a time step that keeps each move under about 0.1 Å. As bonds stretch, the electrons are solved again from spin-polarised starts, and a lower state is taken. A trial near the threshold then goes back to about where that state became the lower. The energy that it still gains is added to the outward motion of the kicked atoms and their ligands. A trial ends once the leading atom has turned back, or has come clear, with whatever it carries, by 2.5 Å more than the covalent radii's sum and at least 4 Å, or by 0.8 Å less once it's over the whole slab and pulled by under 0.2 eV/Å. One that does neither in 1.6 ps or 700 steps, or that nears the slab's next image, counts as not leaving. One that is clear counts as leaving if it has energy to spare. That is its kinetic energy along the normal, less the binding that remains and the numerical drift of the total energy, of which a hot molecule, or one with atoms that weren't kicked, is charged only its rise's share. The binding comes from the slab and the fragment calculated apart, each neutral and as it stands. Kicks are tried until one that takes it off and one that doesn't lie within 6%. That assumes that a stronger kick never does less, which can fail where the atom runs into others or can take them with it. Where that seemed likely, a weaker kick was tried too.", "limits": "This is one site and one direction, and counts only the first flight. What leaves is taken to be neutral, and the electrons stay in their lowest state that was found. Their total spin is free to change, which a real flight may be too quick for, and would then cost more. There are no vibrations, which would spread the threshold, and no spin–orbit coupling, which would lower it for a heavy open-shell atom. It isn't the ion energy at which sputtering begins, since an ion passes on only part of its energy, and that has to be turned outwards.", "check_against_measurements": "Three thresholds in r²SCAN were checked against electron-beam damage. A threshold's largest part is the energy to free an atom, which was checked by 24 elements' cohesive energies, without zero-point or spin–orbit terms. In r²SCAN those are a mean of 0.36 eV (6%) off, and the differences between elements 0.51 eV (25%), of which 94% have the right sign. The three thresholds meet the marks that were set beforehand, and those differences miss theirs, of 20%. Neither check has a surface of this sort, so it's unchecked.", "slab": "Hf₃₆Cl₂₄O₆₀, over 131 Å². The slab was cut from the bulk crystal, with 3 trilayers, of which the lowest is held. Some of the top layer's O were each exchanged for two Cl, at places that were sought with the learned potential PET-MAD and ranked in r²SCAN+rVV10. Its back has the same ending, which is held too. Its Cl are crowded, as close as about 3 Å, so taking one off also releases strain. Its lattice is r²SCAN+rVV10's, from our DFT code. Its free atoms were relaxed in r²SCAN in VASP, to a largest force of 0.03 eV/Å.", "threshold_in_r²SCAN": {"eV": 16.3, "between_eV": [15.83, 16.7], "found": "as the middle of those two kicks, to within 2.7%", "the_Hf_leaves_just_above_it_as": "HfCl₂O"}, "the_kicked_atoms": {"about": "In r²SCAN, before the kick. Bonds are judged by distance, up to 1.25 times the covalent radii's sum, but none is counted between a compound's cations, and only one for an H on a non-metal. Bader's charges scatter by about 0.1 e between like atoms.", "kicked_mass_Da": 249.4, "depth_of_the_Hf_under_the_highest_atom_Å": 2.3, "bonds_to_the_rest_Å": {"Hf–O": [1.98, 2.03, 2.06, 2.17, 2.31], "Cl–Hf": [2.49, 2.68]}, "bonds_within_the_group_Å": {"Hf–Cl": [2.42, 2.72]}, "in_the_way": "Going straight, a kicked Hf would pass 3.25 Å from Cl 113. They're 3.62 Å apart at rest, and their covalent radii sum to 2.77.", "Bader_charges_e": {"the_kicked_Hf": 2.57, "the_whole_group": 1.26, "mean_of_the_atoms_that_hold_it": {"Hf": 2.54, "O": -1.28}}, "the_slab's_gap_on_these_k_points_eV": 3.66}, "frozen_removal_energy": {"about": "The energy to take the kicked atoms far away with every atom frozen, theirs and the slab's, as single points on the r²SCAN structure. The slab and the free atoms are each neutral, and each the lowest that a few starting spins led to. The other methods start from r²SCAN's electronic states, and only rVV10 has long-range dispersion. Nothing relaxes, so it's more than a desorption energy.", "eV": {"r²SCAN": 18.14, "r²SCAN+rVV10": 18.84, "PBEsol": 17.67, "RPBE": 14.81, "HSE06": 18.24}, "the_methods": "agree that it costs energy", "spread_eV": 4.03, "spread_%_of_r²SCAN's": 22.2, "moments_in_r²SCAN_μB": {"free HfCl₂": 0, "the slab that is left": 1.99}}, "trials_in_r²SCAN": [{"kick_eV": 15.0, "outcome": "the Hf turned back", "after_fs": 246, "steps_calculated": 84, "highest_rise_of_the_group's_centre_Å": 3.3, "drift_of_the_total_energy_%_of_the_kick": 2.7}, {"kick_eV": 15.83, "outcome": "the Hf turned back", "after_fs": 319, "steps_calculated": 110, "highest_rise_of_the_group's_centre_Å": 3.56, "drift_of_the_total_energy_%_of_the_kick": 3.2}, {"kick_eV": 16.7, "outcome": "HfCl₂O leaves", "after_fs": 818, "steps_calculated": 292, "highest_rise_of_the_group's_centre_Å": 6.05, "binding_that_remains_eV": 0.11, "spare_eV": 0.01, "drift_of_the_total_energy_%_of_the_kick": 7.9}, {"kick_eV": 17.62, "outcome": "HfCl₂O leaves", "after_fs": 523, "steps_calculated": 190, "highest_rise_of_the_group's_centre_Å": 5.93, "binding_that_remains_eV": 0.03, "spare_eV": 0.17, "drift_of_the_total_energy_%_of_the_kick": 5.2}, {"kick_eV": 18.59, "outcome": "HfCl₂O leaves", "after_fs": 272, "steps_calculated": 100, "highest_rise_of_the_group's_centre_Å": 4.85, "kinetic_energy_along_the_normal_eV": 1.24, "binding_that_remains_eV": 0.2, "spare_eV": 0.77, "drift_of_the_total_energy_%_of_the_kick": 2.7}, {"kick_eV": 20.42, "outcome": "HfCl₂O leaves", "after_fs": 236, "steps_calculated": 90, "highest_rise_of_the_group's_centre_Å": 5.1, "kinetic_energy_along_the_normal_eV": 2.6, "binding_that_remains_eV": 0.14, "spare_eV": 2.13, "drift_of_the_total_energy_%_of_the_kick": 2.5}, {"kick_eV": 25.69, "outcome": "HfCl₂O leaves", "after_fs": 174, "steps_calculated": 73, "highest_rise_of_the_group's_centre_Å": 5.21, "kinetic_energy_along_the_normal_eV": 7.12, "binding_that_remains_eV": 0.28, "spare_eV": 6.5, "drift_of_the_total_energy_%_of_the_kick": 1.7}], "the_slowest_flight_that_left": {"about": "In r²SCAN, after the kick of 16.7 eV. The rise, the kinetic energy and the pull are along the normal, for the centre of mass of the kicked atoms with any ligands that hung on them, less any that have broken away. Their moment is that within the PAW spheres, which hold only part of it.", "columns": ["fs", "rise_Å", "kinetic_energy_eV", "the_cell's_potential_energy_eV", "pull_back_eV_per_Å", "moment_μB"], "rows": [[15.34, 0.54, 15.03, 1.46, 5.0, 0.0], [31.19, 1.06, 12.34, 2.95, 5.03, 0.0], [48.19, 1.55, 9.95, 4.73, 4.73, 0.0], [66.19, 2.02, 7.61, 6.94, 5.33, 0.0], [90.19, 2.54, 4.62, 9.51, 6.09, 0.0], [120.19, 3.01, 2.12, 10.56, 1.99, 0.0], [168.14, 3.52, 0.63, 11.58, 0.81, 0.0], [267.85, 4.0, 0.17, 12.3, 2.64, 0.0], [446.51, 4.5, 0.21, 11.95, 2.47, 0.0], [590.35, 5.01, 0.21, 12.08, -1.27, 0.0], [711.98, 5.51, 0.19, 12.15, 0.05, 0.0], [811.72, 6.01, 13.08, -1.44, 0.0]], "hardest_pull_eV_per_Å": 6.11, "at_a_rise_of_Å": 2.6, "as_HfCl₂O_comes_clear": {"angle_from_the_normal_deg": 22, "kinetic_energy_of_its_sideways_motion_eV": 0.07, "kinetic_energy_of_its_rotation_and_vibration_eV": 1.06, "kinetic_energy_of_the_slab_eV": 4.04, "largest_move_of_an_atom_of_the_slab_Å": 2.64}}, "tests_of_the_method": {"The frozen removal energy in r²SCAN on a shifted 2×2 mesh": {"eV": 18.13, "difference_eV": -0.01, "difference_%": 0.0}, "The frozen removal energy in r²SCAN with harder or semicore PAW files at 600 eV": {"eV": 17.94, "difference_eV": -0.2, "difference_%": -1.1}}, "structure": {"about": "In Å, with atoms counted from 0.", "cell": [[11.87, 0.0, 0.0], [-4.945, 11.033, 0.0], [0.0, 0.0, 25.3]], "symbols": ["Cl", "Cl", "Cl", "Cl", "Cl", "Cl", "Cl", "Cl", "Cl", "Cl", "Cl", "Cl", "Hf", "Hf", "Hf", "O", "O", "O", "Hf", "Hf", "Hf", "O", "O", "O", "Hf", "Hf", "Hf", "O", "O", "O", "Hf", "Hf", "Hf", "O", "O", "O", "O", "O", "O", "O", "O", "O", "O", "O", "O", "O", "O", "O", "O", "O", "O", "Hf", "Hf", "Hf", "O", "O", "O", "Hf", "Hf", "Hf", "Hf", "Hf", "Hf", "O", "O", "O", "Hf", "Hf", "Hf", "O", "O", "O", "O", "O", "O", "O", "O", "O", "O", "O", "O", "O", "O", "O", "O", "O", "O", "Hf", "Hf", "Hf", "O", "O", "O", "Hf", "Hf", "Hf", "O", "O", "O", "Hf", "Hf", "Hf", "O", "O", "O", "Hf", "Hf", "Hf", "Cl", "Cl", "Cl", "Cl", "Cl", "Cl", "Cl", "Cl", "Cl", "Cl", "Cl", "Cl"], "positions": [[5.172, 9.465, 2.0], [4.512, 2.11, 2.0], [-1.092, 5.788, 2.001], [5.913, 6.187, 2.468], [-0.351, 2.509, 2.469], [0.31, 9.863, 2.469], [7.944, 3.608, 2.684], [-3.265, 10.963, 2.684], [2.34, 7.286, 2.684], [-3.322, 7.982, 2.99], [2.283, 4.305, 2.99], [7.888, 0.628, 2.99], [3.989, 6.012, 4.177], [9.594, 2.335, 4.177], [-1.616, 9.69, 4.177], [4.785, 4.146, 4.191], [10.39, 0.469, 4.192], [-0.821, 7.824, 4.192], [3.752, 2.41, 4.281], [4.412, 9.765, 4.281], [-1.853, 6.087, 4.281], [4.139, 0.48, 4.472], [4.799, 7.835, 4.473], [-1.466, 4.158, 4.473], [6.784, 7.429, 4.666], [0.519, 3.752, 4.666], [6.124, 0.074, 4.667], [2.44, 9.406, 4.759], [1.78, 2.051, 4.759], [8.045, 5.728, 4.76], [1.112, 7.775, 4.874], [6.717, 4.098, 4.874], [0.452, 0.42, 4.874], [0.29, 5.77, 5.122], [6.556, 9.447, 5.122], [5.896, 2.092, 5.122], [-0.585, 2.196, 5.509], [5.68, 5.873, 5.509], [0.076, 9.551, 5.509], [2.778, 6.569, 5.671], [8.383, 2.891, 5.671], [-2.828, 10.246, 5.671], [3.759, 2.913, 6.388], [4.419, 10.268, 6.388], [-1.846, 6.59, 6.388], [7.28, 7.544, 6.746], [1.015, 3.867, 6.746], [6.62, 0.189, 6.746], [0.235, 0.289, 6.978], [0.895, 7.644, 6.978], [6.5, 3.966, 6.978], [5.435, 2.033, 7.279], [6.095, 9.388, 7.279], [-0.17, 5.71, 7.279], [-1.411, 4.086, 7.462], [4.194, 0.408, 7.462], [4.854, 7.763, 7.463], [0.386, 9.67, 7.616], [5.991, 5.993, 7.616], [-0.275, 2.315, 7.616], [2.926, 7.151, 7.663], [8.531, 3.473, 7.663], [-2.679, 10.828, 7.663], [4.065, 5.369, 7.818], [-1.54, 9.046, 7.818], [9.67, 1.691, 7.818], [2.829, 3.737, 7.979], [8.434, 0.059, 7.979], [-2.776, 7.414, 7.979], [1.752, 1.819, 8.292], [8.017, 5.497, 8.292], [2.412, 9.174, 8.292], [-3.972, 9.262, 8.51], [1.633, 5.585, 8.51], [7.238, 1.907, 8.51], [4.501, 2.855, 8.872], [5.162, 10.21, 8.872], [-1.104, 6.532, 8.873], [0.526, 10.232, 9.638], [6.131, 6.555, 9.638], [-0.135, 2.877, 9.638], [-2.377, 10.934, 9.743], [8.834, 3.579, 9.744], [3.228, 7.256, 9.743], [-3.237, 7.356, 10.138], [2.368, 3.678, 10.138], [7.974, 0.001, 10.138], [2.203, 9.029, 10.4], [7.808, 5.352, 10.4], [1.543, 1.674, 10.4], [6.471, 3.735, 10.518], [0.866, 7.412, 10.519], [0.206, 0.057, 10.519], [-3.482, 9.379, 10.56], [2.123, 5.701, 10.559], [7.728, 2.024, 10.56], [4.098, 5.297, 10.821], [9.703, 1.619, 10.821], [-1.507, 8.975, 10.821], [4.493, 3.368, 10.985], [5.153, 10.723, 10.985], [-1.113, 7.045, 10.985], [3.465, 1.625, 11.084], [4.125, 8.98, 11.084], [-2.141, 5.302, 11.085], [-0.704, 10.792, 11.123], [4.901, 7.115, 11.123], [-1.364, 3.437, 11.123], [6.64, 8.822, 12.243], [0.375, 5.144, 12.243], [5.98, 1.467, 12.243], [0.315, 2.178, 12.59], [0.975, 9.534, 12.59], [6.58, 5.856, 12.59], [-2.61, 10.618, 12.807], [2.995, 6.941, 12.807], [8.6, 3.263, 12.808], [3.791, 3.652, 13.28], [-1.811, 7.33, 13.281], [4.452, 11.007, 13.28]], "held_atoms": [0, 1, 2, 3, 4, 5, 6, 7, 8, 9, 10, 11, 12, 13, 14, 15, 16, 17, 18, 19, 20, 21, 22, 23, 24, 25, 26, 27, 28, 29, 30, 31, 32, 33, 34, 35, 36, 37, 38, 39, 40, 41], "kicked_atoms": [99, 117, 110], "direction_of_the_kick": [0, 0, 1], "moves_of_over_0.2_Å_by_the_end_of_the_trial_at_16.7_eV": {"O 46": [-0.2, -0.13, 0.07], "O 54": [-0.01, 0.0, 0.41], "O 56": [0.03, 0.05, 0.3], "Hf 58": [0.02, 0.1, 0.28], "Hf 61": [-0.15, -0.01, 0.2], "O 65": [-0.11, -0.02, 0.21], "Hf 68": [0.24, 0.03, 0.14], "O 70": [0.14, -0.06, 0.16], "O 72": [0.2, 0.02, 0.14], "O 74": [-0.13, 0.06, 0.15], "O 76": [0.18, 0.02, 0.16], "O 77": [0.23, 0.19, 0.06], "O 78": [0.01, -0.28, 0.05], "O 79": [0.05, -0.16, 0.28], "O 80": [-0.22, -0.26, 0.31], "O 81": [0.15, 0.15, 0.24], "O 82": [-0.5, -0.11, 0.44], "O 84": [0.22, 0.04, 0.2], "O 85": [-0.27, 0.13, 0.09], "O 86": [0.06, -0.18, 0.07], "Hf 87": [0.1, -0.13, -0.12], "Hf 88": [0.16, 0.12, 0.04], "Hf 89": [-0.17, 0.26, 0.23], "O 90": [-0.83, -2.43, 0.62], "O 91": [0.0, -0.02, 0.27], "O 92": [0.03, 0.01, 0.32], "Hf 93": [0.16, 0.16, 0.07], "Hf 95": [-0.35, -0.34, 0.15], "O 96": [-0.7, 0.49, 0.9], "O 97": [-0.38, -0.2, 0.57], "O 98": [-0.02, 0.09, 0.56], "Hf 99": [2.59, -1.26, 6.68], "Hf 100": [0.05, -0.2, 0.18], "Hf 101": [0.04, -0.02, 0.37], "O 102": [4.51, -1.02, 7.01], "O 103": [0.04, -0.21, 0.23], "O 104": [0.22, -0.08, -0.06], "Hf 105": [0.26, -0.09, 0.15], "Hf 106": [0.04, -0.18, 0.63], "Hf 107": [-0.23, -0.15, 0.3], "Cl 108": [0.44, -0.11, 0.08], "Cl 109": [0.04, 0.11, 0.44], "Cl 110": [-0.51, 1.46, 6.91], "Cl 111": [0.0, 0.14, 0.17], "Cl 112": [0.45, 0.05, 0.01], "Cl 113": [0.21, -0.39, 0.05], "Cl 114": [0.72, 1.52, -0.1], "Cl 115": [1.76, 0.58, 1.19], "Cl 116": [0.81, 0.67, 0.7], "Cl 117": [2.78, -1.38, 2.01], "Cl 118": [-0.23, 0.07, 0.27], "Cl 119": [0.71, -0.2, 0.28]}}, "run_times": ["r²SCAN relaxation in VASP (120 atoms): 1,128 s on 32 vCPUs (AMD EPYC).", "single point in VASP (r²SCAN), 11 runs (116 to 120 atoms): 141 to 1,869 s each on 32 vCPUs (AMD EPYC, Intel Xeon).", "single points of a free atom or molecule in VASP, in several spin states (r²SCAN), 7 runs (3 to 4 atoms): 132 to 375 s each on 16 vCPUs (AMD EPYC, Intel Xeon).", "a leg of a r²SCAN trajectory in VASP, 23 runs (120 atoms): 315 to 5,020 s each on 32 vCPUs (AMD EPYC, Intel Xeon).", "single points in VASP (r²SCAN, r²SCAN+rVV10, PBEsol, RPBE), 2 runs (117 to 120 atoms): 327 to 1,204 s each on 32 vCPUs (Intel Xeon).", "single points of a free atom or molecule in VASP, in several spin states (r²SCAN, r²SCAN+rVV10, PBEsol, RPBE) (3 atoms): 637 s on 16 vCPUs (AMD EPYC).", "r²SCAN single point in VASP, with Bader's charges by critic2 (120 atoms): 164 s on 32 vCPUs (AMD EPYC).", "single points in VASP (r²SCAN, HSE06), 2 runs (117 to 120 atoms): 1,185 to 6,812 s each on 32 vCPUs (AMD EPYC, Intel Xeon).", "single points of a free atom or molecule in VASP, in several spin states (r²SCAN, HSE06) (3 atoms): 718 s on 16 vCPUs (AMD EPYC)."]}